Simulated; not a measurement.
{"formula": "La5Zn4Ge", "space_group": "P4/mmm", "property": "orbital make-up of the electronic states", "method": {"name": "r²SCAN, with Löwdin's projections of the states", "program": "our DFT code", "known_error": "In our tests on 61 crystals, our DFT code and VASP agreed within 0.05 eV on a centre and 1 point on a share nine times in ten, but another choice of orbitals often changes a share by 10 to 60% of itself, and typically moves a centre by 0.1 eV, or by 0.3 for an early metal's d and 0.7 for a metal's p."}, "notes": ["Our DFT code projects the states on free atoms' orbitals, made orthogonal by Löwdin's method, and our own script averages over energy, so counts and shares are approximate.", "A shell's centre is the mean energy of the middle 80% of its filled states, over all its element's atoms, and its marks are the means around their 10% and 90% points. Its count includes its share of the bonds, so a formally empty shell has one too.", "In our tests against measurement (in arXiv:1505.05245 and arXiv:2007.11150), r²SCAN put the d states of Zn and Cd 1.6 to 3.2 eV too high.", "Energies are from the Fermi level, and states are counted down to −12 eV, or −17 for La 5d, Zn 3d, Ge 4s and Ge 4p. A shell may have gaps between its marks, so its centre is a mean and needn't be a level. Weight in a distant band can pull a mark far out, and the centre too.", "Densities of states are of both spins, and are converged to about 5%, except beside narrow peaks and in dips. Those at the Fermi level are averaged over about 0.1 eV, so beside a steep edge they take in its tail.", "The rest of the states lies in shells that aren't named, such as most elements' outer s, or in no orbital, as between the atoms. Most metals' empty p shells aren't projected on, so their neighbours' counts and shares take in part of that weight.", "The d shell of La is wide enough to take in part of the neighbours' states, so its weight in the filled states and at the Fermi level can be too high.", "The f shell of La is empty in the free atom, so its count is mixed in from other states, and its weight in the filled states and at the Fermi level depends much on the projection."], "structure": {"cell": {"a": 3.828, "c": 18.171}, "sites": [["La", "1a", 0, 0, 0], ["La", "2g", 0, 0, 0.202], ["La", "2g", 0, 0, 0.4108], ["Zn", "2h", 0.5, 0.5, 0.1028], ["Zn", "2h", 0.5, 0.5, 0.2992], ["Ge", "1d", 0.5, 0.5, 0.5]], "relaxed_in": "r²SCAN", "starting_structure": "a calculated one from the Alexandria database"}, "values": {"filled_shells": {"La 5d": {"electrons_per_atom": 2.5, "centre_eV": -1.64, "lower_mark_eV": -4.8, "upper_mark_eV": -0.2}, "La 4f": {"electrons_per_atom": 0.2, "centre_eV": -0.96, "lower_mark_eV": -3.8, "upper_mark_eV": -0.1}, "Zn 3d": {"electrons_per_atom": 9.9, "centre_eV": -7.16, "lower_mark_eV": -7.2, "upper_mark_eV": -7.1}, "Ge 4s": {"electrons_per_atom": 1.3, "centre_eV": -7.93, "lower_mark_eV": -8.3, "upper_mark_eV": -6.6}, "Ge 4p": {"electrons_per_atom": 2.8, "centre_eV": -1.67, "lower_mark_eV": -3.0, "upper_mark_eV": -0.4}}, "states_at_the_fermi_level_per_eV_per_atom": 0.93, "mean_states_per_eV_per_atom_in_ranges_from_the_fermi_level": {"−1.5 to 0 eV": 0.79, "−0.3 to 0 eV": 0.99, "0 to 0.3 eV": 1.0, "0 to 1.5 eV": 0.97}, "shares_at_the_fermi_level_percent": {"La 5d": 67, "La 4f": 7, "Ge 4p": 6, "Zn 3d": 1, "the rest": 19}, "states_at_the_fermi_level_per_eV_per_atom_of_its_element": {"La 5d": 1.25, "La 4f": 0.14, "Zn 3d": 0.017, "Ge 4s": 0.033, "Ge 4p": 0.54}}, "ground_state": {"method": "r²SCAN", "program": "our DFT code", "energy_above_hull_meV_per_atom": 72, "magnetic_order": "none"}, "notes_on_the_results": {"notes": ["Within 1.5 eV of the Fermi level the density of states, per eV and atom and averaged over about 0.1 eV, is highest (1.71) at +1.25 eV. Within 1.5 eV of the Fermi level it is lowest (0.29) at +0.75 eV."]}, "run_times": {"this_property": ["Our DFT code, r²SCAN single point with density of states (10 atoms, 243 k-points, 1,156-point k-mesh for the density of states): 30 s on 16 vCPUs (Intel Xeon)."]}}